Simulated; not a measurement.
{"formula": "SrSiO3", "space_group": "P-1", "property": "vacancy", "of": {"defect": "Si vacancy", "charge": 0}, "method": {"name": "r²SCAN supercell, relaxed in a fixed cell", "program": "dft", "known_error": "In 25 pure metals the vacancy's energy was 0.3 eV from the measured one on average and up to 1.1 eV off, and five vacancies other than O's in compounds with a gap were 0.2 to 1.1 eV too low; no alloy or metallic compound was checked, and of magnetic compounds only two oxides, whose O vacancies were 0.3 and 0.9 eV too high."}, "notes": ["Those differ slightly, which adds to the error of any difference between the runs, and can by itself fail a check.", "Only the neutral defect was calculated, though in a crystal with a gap a charged one may cost less.", "An element's sites are numbered in the order in which the structure lists them.", "The remaining notes are on the crystal's structure and ground state.", "A real form can lie above another if it is made at high pressure or temperature. DFT can also misrank two forms, as r²SCAN puts rutile above anatase, and hcp Co above bcc.", "The gap in r²SCAN is typically 20 to 30% too narrow, by our tests."], "caution": "The crystal's structure or ground state is in some doubt; see the notes after the results.", "values": {"formation_energy_with_its_atom_put_in_its_element_eV": null, "element_as": null, "change_of_net_moment_muB": null}, "structure": {"cell": {"a": 6.944, "b": 6.957, "c": 9.705, "alpha": 69.54, "beta": 83.24, "gamma": 75.49}, "sites": [["Sr", "2i", 0.0789, 0.4124, 0.3373], ["Sr", "2i", 0.2402, 0.251, 0.9976], ["Sr", "2i", 0.4127, 0.7704, 0.349], ["Si", "2i", 0.0445, 0.0179, 0.7044], ["Si", "2i", 0.2691, 0.7698, 0.9786], ["Si", "2i", 0.3849, 0.6636, 0.7071], ["O", "2i", 0.0318, 0.7413, 0.3943], ["O", "2i", 0.1335, 0.6034, 0.0554], ["O", "2i", 0.1363, 0.1009, 0.2611], ["O", "2i", 0.1373, 0.9937, 0.862], ["O", "2i", 0.2342, 0.8939, 0.622], ["O", "2i", 0.2731, 0.4756, 0.7377], ["O", "2i", 0.3822, 0.8371, 0.0824], ["O", "2i", 0.4254, 0.3718, 0.4004], ["O", "2i", 0.4403, 0.6866, 0.8612]], "relaxed_in": "r²SCAN", "starting_structure": "a calculated one from the Materials Project"}, "ground_state": {"method": "r²SCAN", "program": "dft", "energy_above_hull_meV_per_atom": 16, "magnetic_order": "none"}, "notes_on_the_results": {"notes": ["Its energy isn't settled. Of the 50 atoms over 5.2 Å away, it moves 2 by more than the 0.5 Å that is allowed. The largest such move is O's 0.60 Å, so the supercell may be too small for it, or the crystal unstable. In a supercell of 90 atoms that repeats every 11.0 Å, the calculation gave 11.05 eV for the vacancy on Si2, against Si (space group Fd-3m). The cell's net moment changed by 2.00 μB. A lone vacancy's energy in this crystal may be very different, so nothing here counts as a value. A learned potential (PET-OMat) gave DFT its first guess. Six further starting structures for DFT, on one of the sites, had a new bond or two between the vacancy's anions. Those gave no clearly lower form.", "The remaining notes are on the crystal's structure and ground state.", "The crystal lies 16 meV per atom above another structure of this formula, a measured one (COD 2006166) in space group C2/c."]}, "run_times": {"this_property": ["The learned potential PET-OMat, relaxations of a supercell with a vacancy (89 atoms, 3 defect positions): 4.5 min on 16 vCPUs (AMD EPYC).", "r²SCAN relaxation in a fixed cell, 15 runs (8 k-points): from 52 s (90 atoms, 7 steps) to 3.0 min (89 atoms, 27 steps) on 16 vCPUs (AMD EPYC), summing to 27 min.", "r²SCAN single point, 21 runs: from 6 s (30 atoms, 24 k-points) to 1.8 min (89 atoms, 18 k-points, spin-polarised) on 16 vCPUs (AMD EPYC), summing to 18 min.", "r²SCAN single point, 4 runs (89 atoms, 8 k-points, spin-polarised): 2.4 to 2.8 min each on 16 vCPUs (AMD EPYC), summing to 10 min.", "Together these used 16 vCPU-hours.", "Its runs, timed or not, include those on the perfect crystal, but not any shared ones behind its element's energy."]}}